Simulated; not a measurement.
{"formula": "MnV2SbO8", "space_group": "Cmmm", "property": "relaxed structure and formation energy", "method": {"name": "r²SCAN+U (U = 1.7 eV on Mn and 1 eV on V)", "program": "dft", "known_error": "On oxides and halides with a U in our tests, it missed measured formation enthalpies by 0.03 eV per atom and volumes by 1% on average. Its competing phases and elements may have used any of our builds. Put on one zero, their energies agreed within 0.13 meV per atom in nine of ten, but about one magnetic run in fifty ended in another state."}, "notes": ["A learned potential took the relaxation's first steps, and DFT finished it. No distortion of lower symmetry was looked for, except any that an order of spins or orbitals brings, so the crystal may be unstable against one.", "The values with spin–orbit coupling rest on a further run, with no atom moved and the spins started along c. All the others leave it out.", "The hull is built from a list of measured and predicted phases of these elements, in the same method. Most of those were relaxed by a learned potential and then loosely by DFT, which in a few left the potential's cell as it was.", "The energies of the metals with a U, and of O₂, F₂ and Cl₂, each have a shift that is fitted to measured formation enthalpies.", "A label such as O1 counts that element's sites, in the structure's order.", "The formation energy is relative to Mn's fitted energy, V's fitted energy, rhombohedral Sb and O₂'s fitted energy.", "Our list of phases has no other structure of this formula, so none was compared.", "In our tests on oxides, the gap in r²SCAN with a U missed measured ones by 0.5 eV on average, and was about as often too wide as too narrow.", "r²SCAN+U can choose the wrong magnetic order, or give one to a crystal that really has none."], "caution": "Some of these results are doubtful; see the notes after them.", "values": {"formation_energy_eV_per_atom": -2.154, "energy_above_hull_meV_per_atom": 22, "band_gap_eV": 0.48, "gap_is_direct": false, "least_direct_gap_eV": 0.79, "density_g_per_cm3": 5.45, "volume_Å3_per_atom": 10.33, "magnetic_order": "ferromagnetic", "kind_of_order_is_decided_in_this_method": true, "net_moment_μB_per_formula_unit": 6.0, "formation_energy_with_spin_orbit_eV_per_atom": -2.151, "band_gap_with_spin_orbit_eV": 0.49, "dimensions_of_bonding": 3, "is_polar": false, "nearest_neighbours_Å": {"V–O": 1.88, "Mn–O": 1.94, "Sb–O": 1.95}, "neighbours": {"Mn": "6 O (2 at 1.94 and 4 at 2.04 Å) [MnO₆ octahedron, angles 79 to 101°]", "V": "6 O (2 at 1.88, 2 at 1.93 and 2 at 2.00 Å) [VO₆ octahedron, angles 75 to 103°]", "Sb": "6 O (2 at 1.95 and 4 at 1.99 Å) [SbO₆ octahedron, angles 82 to 98°]", "O1": "2 V at 1.93 Å and 1 Mn at 1.94 Å", "O2": "1 Sb at 1.95 Å and 2 V at 2.00 Å", "O3": "1 V at 1.88 Å, 1 Sb at 1.99 Å and 1 Mn at 2.04 Å"}, "shortest_distances_of_other_pairs_Å": {"V–V": 2.98, "Mn–Sb": 3.07, "Mn–V": 3.5, "V–Sb": 3.54}, "lowest_mixture_of_other_formulas": [{"formula": "MnV2O6", "space_group": "C2/m", "share_of_atoms": 0.375, "formation_energy_eV_per_atom": -2.333, "structure_is_from": "the Materials Project"}, {"formula": "MnVSbO6", "space_group": "Pbcn", "share_of_atoms": 0.375, "formation_energy_eV_per_atom": -2.074, "structure_is_from": "the Materials Project"}, {"formula": "VSbO4", "space_group": "I4_1md", "share_of_atoms": 0.25, "formation_energy_eV_per_atom": -2.094, "structure_is_from": "the Materials Project"}], "energy_above_that_mixture_meV_per_atom": 22}, "structure": {"cell": {"a": 6.335, "b": 6.369, "c": 6.142}, "sites": [["Mn", "2a", 0, 0, 0], ["V", "4l", 0, 0.5, 0.2427], ["Sb", "2d", 0, 0, 0.5], ["O", "4g", 0.3055, 0, 0], ["O", "4h", 0.3073, 0, 0.5], ["O", "8n", 0, 0.205, 0.2558]], "relaxed_in": "r²SCAN+U (U = 1.7 eV on Mn and 1 eV on V)", "before_relaxation": {"source": "a calculated one from the Alexandria database", "space_group": "Cmmm", "cell": {"a": 6.432, "b": 6.471, "c": 6.237}, "sites": [["Mn", "2a", 0, 0, 0], ["V", "4l", 0, 0.5, 0.2439], ["Sb", "2d", 0, 0, 0.5], ["O", "4g", 0.306, 0, 0], ["O", "4h", 0.308, 0, 0.5], ["O", "8n", 0, 0.2042, 0.2568]]}}, "notes_on_the_results": {"notes": ["Through its 6 O, Mn shares edges with 2 Sb, and corners with 8 V. Through its 6 O, V shares edges with 2 V, and corners with 4 Mn and 4 Sb. Through its 6 O, Sb shares edges with 2 Mn, and corners with 8 V.", "The gap depends on the magnetic order: on the k-points of the final runs in r²SCAN+U, an order with opposed spins at +6.7 meV per Mn or V atom has a gap about 0.5 eV wider than the given order's.", "Occupations of the d shells' natural orbitals, out of 1 for each spin, with U = 1.7 eV on Mn and 1 eV on V: Mn, majority 0.99 × 3, 0.92, 0.51 and minority 0.22, 0.17, 0.08, 0.07, 0.03; V, majority 0.96, 0.36, 0.31, 0.29, 0.24 and minority 0.29, 0.28, 0.17, 0.15, 0.08.", "The electrons with a U may settle in several states, and this is the lowest that a search found in this cell.", "The band gap is indirect, from the zone-boundary point k = (0.5, 0.5, 0) to Γ. Both edges of the gap belong to the majority spin. The least direct gap within one spin lies at a point near k = (0.5, 0.5, 0.11). Here k is in the reciprocal axes of the conventional cell."]}, "run_times": {"relaxation_and_ground_state": ["The learned potential PET-OMat, first guess at the structure, which DFT may not use (12 atoms): 9 s on 4 vCPUs (AMD EPYC).", "r²SCAN+U single point, 13 runs (spin-polarised): from 7 s (12 atoms, 36 k-points, light settings) to 26 s (12 atoms, 288 k-points) on 4 vCPUs (AMD EPYC), summing to 3.3 min.", "r²SCAN+U single point, 9 runs (spin-polarised): from 9 s (24 atoms, 96 k-points, light settings) to 20 s (48 atoms, 48 k-points, light settings) on 16 vCPUs (AMD EPYC), summing to 2.1 min.", "r²SCAN+U search for the lowest filling of the orbitals, 2 runs (12 atoms, 32 k-points, spin-polarised, light settings): 9 to 15 s each on 4 vCPUs (AMD EPYC).", "r²SCAN+U relaxation, 2 runs (spin-polarised): 12 s (12 atoms, 150 k-points, 6 steps) and 19 s (24 atoms, 100 k-points, 5 steps) on 16 vCPUs (AMD EPYC).", "r²SCAN+U single point with band energies, 3 runs (12 atoms, 288 k-points, spin-polarised): from 8 s (bands at 16 k-points) to 20 s (bands at 155 k-points) on 16 vCPUs (AMD EPYC), summing to 36 s.", "r²SCAN+U single point with band energies (12 atoms, 96 k-points, bands at 19 k-points, spin-polarised): 14 s on 4 vCPUs (AMD EPYC).", "r²SCAN+U+SOC single point with band energies (12 atoms, 96 k-points, bands at 19 k-points): 12 s on 16 vCPUs (AMD EPYC).", "Together these used 71 vCPU-minutes."]}}